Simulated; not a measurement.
{"fragment": "Ni(iPr-amd)2", "formula": "NiC16H34N4", "covered_by": "CH3*, 6 in the cell, or 3.9 a nm²", "abbreviations": {"iPr-amd": "N,N'-diisopropylacetamidinate, C8H17N2"}, "face": "NiSi(111)", "about": "Part of a network of reactions for the thermal atomic layer deposition of NiSi on itself. The slab was cut from the crystal at rev-vdW-DF2's lattice (a = 5.156, b = 3.364, c = 5.600 Å), and is 8.2 Å thick, with its lowest 57% of atoms held and Ni and Si outermost. In rev-vdW-DF2 it had the lowest surface energy, by only 1 to 3%, of 39 endings of 9 low-index faces that aren't polar, each in its smallest cell, at chemical potentials midway between those of the film's equilibria with its two neighbouring solids. In rev-vdW-DF2's tests of this slab with Cl, CO and an adatom, a finer k-mesh than the energies' moved an energy of adsorption by up to 0.01 eV (0.8%), a wider cell (where the site was the same) by 0.009 eV (0.7%), and more held layers by 0.03 eV (2.3%), where the percentages are of those energies' mean size.", "method": "Plane-wave PAW DFT in our DFT code. rev-vdW-DF2 made the structures and vibrations, from starts that learned potentials proposed, and r²SCAN+rVV10, optB88-vdW and RPBE are single points on those structures. optB88-vdW is close kin to rev-vdW-DF2, so their agreement shows little. RPBE has no dispersion, so it binds large fragments too weakly, to the slab and to each other. A star marks what is adsorbed. Energies are electronic, with no zero-point energy unless they say so. PET-MAD ran with D3 dispersion. The slab is Ni56Si64, with its lowest 68 atoms held, in a cell of 1.54 nm² by 27.5 Å, with a dipole correction. Its k-mesh is 2×2 shifted for structures and 3×3 shifted for energies, which are extrapolated from a Gaussian smearing of 0.2 eV. Each energy had a search for lower electronic states. rev-vdW-DF2's also tested for a magnet, and the other methods have spin only where it found one. In a bond or a structure the slab's atoms are marked (s) and the layer's (l), and z is from the slab's highest atom under the layer alone. Atoms count as bonded within 1.22 times the sum of their covalent radii plus 0.1 Å, and hollows of different stacking aren't told apart. Wavenumbers are with the slab held still, so by the reduced mass the stretch of a bond to one of its atoms is too low, by up to about half where that atom is much the lighter. The layer is held still too, so the stretch of a heavy atom's bond to one of its light atoms can be several times too low. The layer's copies are spectators, and whatever the equation names is added to them. Every structure has that same count, which stay whole on the slab but are arranged anew, and its energy is taken against the layer alone, as its own search arranged it, which needn't be the lowest way. What is added can squeeze the spectators into the rest of a small cell, which can cost more than on a wide face at this coverage. Only a metal atom that is added, bare or in a complex, may bond to spectators, and not if one of its ligands is their like. Any other bond to one counts as another species, and so as another step. Whether such a layer would form, or last at a process's temperature, isn't tested here.", "the_layer_alone_in_rev-vdW-DF2": {"copies_by_their_bonds": {"C to 1 Si": 6}}, "known_errors": ["Against 9 binding energies of H, O and small molecules on Ru, Rh and Ir, derived from measurements, the mean absolute error was 0.33 eV (29% of the mean size) in rev-vdW-DF2, 0.49 (43%) in r²SCAN+rVV10, 0.33 (29%) in optB88-vdW and 0.29 (25%) in RPBE. In rev-vdW-DF2, all of them were too strong. RPBE's error is mostly that of NH₃ and two alkanes, which it binds too weakly or not at all. In rev-vdW-DF2, 7 differences between them of over 0.2 eV (0.61 on average) were 25% off, and 100% had the right sign. So rev-vdW-DF2 missed our pass mark (0.2 eV and 25%, with differences under 50% off and 85% right in sign). Trends between faces are barely tested. No measured case had a halogen, a precursor or a large ligand, or was on Mo or a compound.", "In all 26 whole reactions that were checked against tabulated enthalpies (of metal halides, carbonyls and RuO₄), all four methods put the way from the gaseous precursor to the film too far uphill, by a mean 1.6 to 1.9 eV a molecule (47% to 57% of the mean size). Their spread doesn't show this error, and how it's shared among the steps is unknown.", "That check is of clean faces. Among spectators only two values were checked, water's binding among O on Ru and CO's barrier to burning among O on Rh (with 0.44 of a layer, against the measured 0.5), and the mean absolute error was 0.18 eV (20% of the mean size) in rev-vdW-DF2, 0.33 (37%) in r²SCAN+rVV10, 0.18 (21%) in optB88-vdW and 0.27 (30%) in RPBE. These are too few for a pass.", "A lower arrangement may exist. A fragment that is no step's reactant has seldom had such a start.", "Of 161 random states and tops on covered faces, a search twice as long from another seed found one lower by over 0.1 eV for 29 (18%), by 1.12 eV at most, and only a higher one for 25. It found one for 1 of the 2 that had none.", "In 14 random cases with no spin in the narrower cells, VASP's r²SCAN+rVV10 gave the saddles' heights over their two ends within 0.008 eV of this program's on average (1.0% of their mean size), and 0.04 eV at worst."], "search": "The learned potential PET-MAD relaxed 56 starts, and then 40 changes to the lowest. The starts brought the free molecule down onto the layer or into a hole in it, or took its poses from the clean face, so a lower form may lie behind a barrier. One more had DFT's state on the clean face, held while the spectators settled. Some were set aside, as one of the slab's atoms left its site (1 start). Another learned potential relaxed the lowest again. DFT relaxed 4 of the proposed structures.", "reaction": "Ni(iPr-amd)2(g) → Ni(iPr-amd)2*", "its_energy_eV": {"covered": {"rev-vdW-DF2": -1.08, "r²SCAN+rVV10": -1.17, "optB88-vdW": -1.52, "RPBE": 0.75, "range": "2.27 eV, 201% of their mean size (0.44 eV without RPBE)", "signs": "differ, but only by RPBE's"}, "clean": {"rev-vdW-DF2": -3.56, "r²SCAN+rVV10": -3.88, "optB88-vdW": -3.8, "RPBE": -0.1}}, "rise_from_the_clean_face_eV": {"rev-vdW-DF2": 2.48, "r²SCAN+rVV10": 2.71, "optB88-vdW": 2.28, "RPBE": 0.85, "range": "1.86 eV, 89% of their mean size (0.43 eV without RPBE)", "signs": "agree"}, "in_rev-vdW-DF2": {"bonded": "it lies clear of the slab", "bonded_on_the_clean_face": "Ni to 2 Ni and 3 Si; N to 1 Si (×2)", "bonds_to_the_slab_Å": "none, and the nearest contact is 3.13 Å", "own_bonds_Å": {"C2–C6": 1.5, "Ni1–N7": 1.9, "C6–N7": 1.34, "N7–C8": 1.46, "C8–C10": 1.53, "C8–C14": 1.54, "Ni1–N18": 1.94, "C6–N18": 1.33, "N18–C19": 1.46, "C19–C21": 1.53, "C19–C25": 1.53, "C29–C33": 1.5, "Ni1–N34": 1.96, "C33–N34": 1.33, "N34–C35": 1.46, "C35–C37": 1.53, "C35–C41": 1.53, "Ni1–N45": 1.91, "C33–N45": 1.33, "N45–C46": 1.46, "C46–C48": 1.54, "C46–C52": 1.53}, "bader_charge_e": 0.15, "bader_charges_e": {"Ni1": 0.9, "C2": 0.01, "C6": 1.02, "N7": -1.11, "C8": 0.39, "C10": 0.01, "C14": 0.02, "N18": -1.12, "C19": 0.39, "C21": 0.02, "C25": 0.03, "C29": 0.0, "C33": 1.03, "N34": -1.12, "C35": 0.39, "C37": 0.03, "C41": 0.01, "N45": -1.12, "C46": 0.39, "C48": 0.01, "C52": 0.03}, "work_function_eV": {"the_layer_alone": 4.24, "with_it": 3.84}, "wavenumbers_cm-1": "25 30 33 37 41 44 50 56 61 62 74 87 101 107 112 121 123 132 139 152 162 168 173 189 197 207 216 220 230 233 247 256 263 270 287 289 301 312 374 388 393 396 409 416 440 442 453 467 496 514 526 530 543 608 671 791 805 813 820 859 865 892 892 896 900 915 917 918 920 921 922 991 999 1002 1004 1042 1053 1105 1106 1111 1113 1116 1124 1140 1148 1154 1163 1185 1191 1293 1301 1305 1307 1317 1320 1333 1335 1336 1340 1341 1345 1347 1350 1357 1362 1363 1365 1412 1417 1421 1422 1424 1425 1429 1431 1431 1434 1436 1436 1439 1440 1442 1445 1451 1455 1456 1460 1489 1497 1502 1514 2887 2912 2916 2926 2928 2931 2940 2943 2946 2949 2950 2953 2954 2988 2989 2995 2997 2997 2999 3002 3003 3004 3007 3010 3015 3016 3017 3027 3037 3038 3040 3054 3065 3081", "to_the_nearest_spectators_Å": ["H4–H(l) 2.30", "H32–H(l) 2.37", "H13–H(l) 2.49"], "structure_Å": "Ni1 0.00 0.00 4.97; C2 1.51 -3.57 4.97; H3 2.28 -3.68 5.75; H4 1.98 -3.77 4.00; H5 0.74 -4.33 5.14; C6 0.92 -2.18 5.02; N7 -0.37 -1.85 5.11; C8 -1.51 -2.73 4.87; H9 -2.37 -2.06 4.83; C10 -1.46 -3.45 3.52; H11 -2.42 -3.96 3.32; H12 -1.29 -2.74 2.70; H13 -0.67 -4.21 3.48; C14 -1.78 -3.68 6.05; H15 -2.75 -4.19 5.90; H16 -1.82 -3.12 6.99; H17 -1.01 -4.46 6.14; N18 1.63 -1.06 4.98; C19 3.08 -1.05 4.82; H20 3.40 -2.09 4.62; C21 3.50 -0.24 3.59; H22 3.06 -0.65 2.67; H23 4.60 -0.25 3.48; H24 3.18 0.81 3.68; C25 3.78 -0.60 6.11; H26 3.44 0.40 6.41; H27 3.54 -1.29 6.93; H28 4.87 -0.57 5.97; C29 -1.83 3.38 4.53; H30 -2.53 3.60 5.35; H31 -2.41 3.30 3.60; H32 -1.15 4.24 4.42; C33 -1.08 2.10 4.78; N34 0.24 1.94 4.85; C35 1.17 3.05 4.69; H36 0.65 3.96 5.02; C37 2.39 2.90 5.59; H38 3.03 2.06 5.27; H39 3.00 3.81 5.56; H40 2.08 2.71 6.63; C41 1.58 3.27 3.22; H42 0.70 3.41 2.58; H43 2.23 4.15 3.12; H44 2.14 2.40 2.83; N45 -1.67 0.92 4.95; C46 -3.11 0.73 4.88; H47 -3.58 1.73 4.90; C48 -3.55 0.09 3.55; H49 -4.64 -0.07 3.53; H50 -3.06 -0.88 3.38; H51 -3.28 0.74 2.70; C52 -3.63 -0.01 6.12; H53 -3.40 0.57 7.02; H54 -3.16 -1.00 6.23; H55 -4.72 -0.15 6.05; H(l) 2.79 -3.46 1.87; H(l) -1.68 5.18 2.31; H(l) -1.28 -6.18 2.08"}, "notes": ["Ni(iPr-amd)2* is bound differently on the clean face (Ni to 2 Ni and 3 Si; N to 1 Si (×2)), so the two faces' values are of unlike states."], "doubts": ["Some of these results are doubtful; see the notes after them."], "notes_on_the_results": {"doubts": ["In rev-vdW-DF2 1 of 4 starts of Ni(iPr-amd)2* didn't stay as they were. The lowest of those became Ni(iPr-amd)* + iPr-amd*, 0.28 eV below the given state, which may be short-lived."]}, "run_times": ["a search for a fragment's layers with the learned potential PET-MAD (200 atoms): 7,613 s on 16 vCPUs (AMD EPYC).", "anneals by molecular dynamics, and relaxations with a learned potential, and not DFT (144 atoms): 77 s on one shared H100.", "relaxations with a learned potential, and not DFT, 2 runs (144 to 199 atoms): 1 to 2 s each on one shared H100.", "rev-vdW-DF2 relaxation of a slab in our DFT code, 8 runs (144 to 199 atoms): 240 to 944 s each on 16 vCPUs (AMD EPYC, Intel Xeon).", "rev-vdW-DF2 single point on a slab in our DFT code, with a search for lower electronic states, 4 runs (144 to 199 atoms): 77 to 1,410 s each on 16 vCPUs (AMD EPYC, Intel Xeon).", "a search for a fragment's poses with the learned potential PET-MAD (175 atoms): 8,866 s on 16 vCPUs (Intel Xeon).", "a search for a fragment's poses among spectators with the learned potential PET-MAD (199 atoms): 3,653 s on 16 vCPUs (Intel Xeon).", "a search for spectators' places around a held fragment with the learned potential PET-MAD (199 atoms): 396 s on 16 vCPUs (Intel Xeon).", "a run of our DFT code that needed more memory (144 atoms): 935 s on 16 vCPUs (Intel Xeon).", "rev-vdW-DF2 single point on a slab in our DFT code, with a search for lower electronic states (144 atoms): 274 s on 32 vCPUs (AMD EPYC).", "r²SCAN+rVV10 single point on a slab in our DFT code, with a search for lower electronic states, 3 runs (144 to 199 atoms): 324 to 590 s each on 16 vCPUs (AMD EPYC, Intel Xeon).", "optB88-vdW single point on a slab in our DFT code, with a search for lower electronic states, 3 runs (144 to 199 atoms): 87 to 161 s each on 16 vCPUs (AMD EPYC, Intel Xeon).", "RPBE single point on a slab in our DFT code, with a search for lower electronic states, 3 runs (144 to 199 atoms): 122 to 171 s each on 16 vCPUs (AMD EPYC, Intel Xeon).", "rev-vdW-DF2 force constants of an adsorbate by finite differences in our DFT code, 10 runs (199 atoms): 966 to 2,206 s each on 16 vCPUs (AMD EPYC, Intel Xeon).", "rev-vdW-DF2 relaxation with a molecule's height held in our DFT code, with the learned potential PET-MAD choosing the steps, 2 runs (199 atoms): 781 to 1,648 s each on 16 vCPUs (AMD EPYC, Intel Xeon)."]}